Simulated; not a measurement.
{"formula": "Mg5Pt6Cu", "space_group": "Immm", "property": "electric field gradients and quadrupole couplings", "method": {"name": "r²SCAN", "program": "dft", "known_error": "These runs use's own PAW data, which differ from the ground state's."}, "notes": ["The gradients are for atoms at rest. Vzz is the tensor's principal value of largest size. A coupling is the size of eQVzz/h, for the isotope's tabulated quadrupole moment Q (Stone, IAEA, INDC(NDS)-0833, 2021). A site's number counts its element's sites in the structure's order.", "Spin–orbit coupling is left out, which can move the gradients at and beside Pt. In our tests it moved some heavy elements' by next to nothing, and Bi's in Bi₂Se₃ by over half."], "caution": "Some of these results are doubtful; see the notes after them.", "structure": {"cell": {"a": 4.123, "b": 7.08, "c": 12.387}, "sites": [["Mg", "2a", 0, 0, 0], ["Mg", "4i", 0, 0, 0.3375], ["Mg", "4j", 0.5, 0, 0.1668], ["Pt", "4h", 0, 0.2476, 0.5], ["Pt", "8l", 0, 0.2517, 0.1652], ["Cu", "2d", 0.5, 0, 0.5]], "relaxed_in": "r²SCAN", "starting_structure": "a calculated one from the Alexandria database"}, "values": {"sites": {"Mg1": {"Vzz_1e21_V_per_m2": -0.75, "asymmetry": 0.63, "isotope": "25Mg", "quadrupole_coupling_size_MHz": 3.62, "highest_NQR_line_MHz": 1.02}, "Mg2": {"Vzz_1e21_V_per_m2": -0.75, "asymmetry": 0.2, "isotope": "25Mg", "quadrupole_coupling_size_MHz": 3.59, "highest_NQR_line_MHz": 1.07}, "Mg3": {"Vzz_1e21_V_per_m2": -0.76, "asymmetry": 0.01, "isotope": "25Mg", "quadrupole_coupling_size_MHz": 3.67, "highest_NQR_line_MHz": 1.1}, "Pt1": {"Vzz_1e21_V_per_m2": 18.7, "asymmetry": 0.44, "Vzz_axis": "along b"}, "Pt2": {"Vzz_1e21_V_per_m2": 22.5, "asymmetry": 0.2, "Vzz_axis": "at 56° to its shortest bond (to Cu)"}, "Cu": {"Vzz_1e21_V_per_m2": -1.51, "asymmetry": 0.0, "isotope": "63Cu", "quadrupole_coupling_size_MHz": 8.02, "highest_NQR_line_MHz": 4.01}}}, "ground_state": {"method": "r²SCAN", "program": "dft", "energy_above_hull_meV_per_atom": 6, "magnetic_order": "none"}, "notes_on_the_results": {"notes": ["By Löwdin's projections in the DFT code, Pt1's d orbitals hold 9.36 electrons, and dxy + dx²−y² − (dxz + dyz)/2 − dz² is −0.08, with z along the axis of Vzz; Pt2's d orbitals hold 9.38 electrons, and dxy + dx²−y² − (dxz + dyz)/2 − dz² is −0.08, with z along the axis of Vzz. These counts move charge from anions to cations, so they compare only between sites with like neighbours, and to about 0.03 electron. A positive imbalance makes Vzz more positive, but uneven p orbitals, which aren't counted, often outweigh it.", "The gradient at Pt1 and Pt2 is what is left of large parts that cancel.", "At Mg1, Mg2, Mg3 and Cu, a coarser mesh of k-points may change the gradient by up to a quarter, or by 0.04 × 10²¹ V/m² where it is small.", "We haven't compared a gradient at Pt1 and Pt2 with measurement, so the known error doesn't cover it."]}, "run_times": {"this_property": ["r²SCAN single point with electric field gradients (12 atoms, 1,080 k-points): 77 s on 4 vCPUs (Intel Xeon).", "r²SCAN single point with electric field gradients on a coarser k-mesh as a check (12 atoms, 480 k-points): 60 s on 4 vCPUs (Intel Xeon).", "r²SCAN single point (12 atoms, 480 k-points): 40 s on 4 vCPUs (AMD EPYC).", "Together these used 12 vCPU-minutes."]}}